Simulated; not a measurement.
{"formula": "HfSe3", "space_group": "P2_1/m", "property": "a calculation that gave no result", "of": {"calculation": "a random alloy's supercell", "settings": {"element": "Hf", "by": "Np", "share": 0.5}}, "method": {"name": "a random alloy's supercell, for the crystal as relaxed in r²SCAN+rVV10", "program": "dft"}, "notes": ["The remaining notes are on the crystal's structure and ground state.", "With spin–orbit coupling a gap in r²SCAN+rVV10 is usually too narrow, so it needn't be nearer the real one than the gap without."], "caution": "The crystal's structure or ground state is in some doubt; see the notes after the results.", "structure": {"cell": {"a": 5.404, "b": 3.726, "c": 9.464, "beta": 97.66}, "sites": [["Hf", "2e", 0.214, 0.25, 0.3435], ["Se", "2e", 0.047, 0.25, 0.8259], ["Se", "2e", 0.6117, 0.25, 0.8307], ["Se", "2e", 0.7372, 0.25, 0.4469]], "relaxed_in": "r²SCAN+rVV10", "starting_structure": "a calculated one from the Materials Project"}, "ground_state": {"method": "r²SCAN+rVV10", "program": "dft", "energy_above_hull_meV_per_atom": 0, "magnetic_order": "none"}, "notes_on_the_results": {"notes": ["It was stopped before it finished.", "The remaining notes are on the crystal's structure and ground state.", "At its size, the gap in r²SCAN+rVV10 is typically 20 to 40% too narrow, by our tests, and can be under half the real one."]}, "run_times": {"this_calculation": ["The learned potential PET-OMat, first guess at the structure, which DFT may not use (8 atoms): 12 s on 4 vCPUs (Intel Xeon).", "r²SCAN+rVV10 single point, 2 runs (8 atoms, 48 k-points, spin-polarised): 66 s to 6.0 min each on 4 vCPUs (AMD EPYC).", "r²SCAN+rVV10 single point, 16 runs (spin-polarised): from 21 s (8 atoms, 168 k-points, light settings) to 7.4 min (32 atoms, 45 k-points, light settings) on 16 vCPUs (AMD EPYC), summing to 17 min.", "r²SCAN+rVV10 relaxation, 5 runs (spin-polarised): from 97 s (8 atoms, 80 k-points, 6 steps) to 7.2 min (8 atoms, 168 k-points, 11 steps) on 16 vCPUs (AMD EPYC), summing to 20 min.", "r²SCAN+rVV10 single point with band energies, 2 runs (16 atoms, 224 k-points, spin-polarised): 2.0 min (bands at 26 k-points) and 3.0 min (bands at 164 k-points) on 16 vCPUs (AMD EPYC).", "The learned potential PET-OMat, relaxations of the shaken end members, with the choice of their supercell (64 atoms): 78 s on 4 vCPUs (Intel Xeon).", "icet and the learned potential PET-OMat, search for a special quasirandom structure, and its relaxation to start DFT from (64 atoms): 76 s on 4 vCPUs (Intel Xeon).", "r²SCAN+rVV10 relaxation, with its SCF unconverged (64 atoms, 30 k-points, spin-polarised): 5.3 h on 16 vCPUs (AMD EPYC).", "r²SCAN+rVV10 relaxation, out of memory (64 atoms, 30 k-points, spin-polarised): 10 s on 32 vCPUs (AMD EPYC).", "r²SCAN+rVV10 relaxation, unfinished (64 atoms, 30 k-points, spin-polarised): 9.8 h on 16 vCPUs (AMD EPYC).", "Together these used 254 vCPU-hours."]}}